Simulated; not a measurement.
{"formula": "RuPd3As2", "space_group": "Ibam", "property": "electric field gradients and quadrupole couplings", "method": {"name": "r²SCAN", "program": "dft", "known_error": "In our tests on 74 crystals, 83 quadrupole couplings of various elements lay typically 10% from the measured ones, and within 25% four times in five, though small ones can be far off."}, "notes": ["The gradients are for atoms at rest. Vzz is the tensor's principal value of largest size. A coupling is the size of eQVzz/h, for the isotope's tabulated quadrupole moment Q (Stone, IAEA, INDC(NDS)-0833, 2021). A site's number counts its element's sites in the structure's order."], "caution": "Some of these results are doubtful; see the notes after them.", "values": {"sites": {"Ru": {"Vzz_1e21_V_per_m2": -2.57, "asymmetry": 0.16, "isotope": "101Ru", "quadrupole_coupling_size_MHz": 28.6, "highest_NQR_line_MHz": 8.52}, "Pd1": {"Vzz_1e21_V_per_m2": null}, "Pd2": {"Vzz_1e21_V_per_m2": null}, "As": {"Vzz_1e21_V_per_m2": -13.9, "asymmetry": 0.7, "Vzz_axis": "at 25° to its shortest bond (to Pd)", "isotope": "75As", "quadrupole_coupling_size_MHz": 104, "highest_NQR_line_MHz": 56.3}}}, "structure": {"cell": {"a": 5.508, "b": 12.372, "c": 5.598}, "sites": [["Ru", "4a", 0, 0, 0.25], ["Pd", "4b", 0.5, 0, 0.25], ["Pd", "8j", 0.2466, 0.1842, 0], ["As", "8j", 0.2243, 0.8778, 0]], "relaxed_in": "r²SCAN", "starting_structure": "a calculated one from the Alexandria database"}, "ground_state": {"method": "r²SCAN", "program": "dft", "energy_above_hull_meV_per_atom": 0, "magnetic_order": "none"}, "notes_on_the_results": {"notes": ["In 10²¹ V/m², Vzz comes out as −4.27 (asymmetry 0.23) at Pd1 and −4.08 (asymmetry 0.62) at Pd2. That isn't given as a value, since it's what is left of large parts that cancel, on which our codes have disagreed.", "By Löwdin's projections, As's p orbital along the axis of Vzz holds 1.23 electrons, and the two across it 1.11 each on average. These counts move charge from anions to cations, so they compare only between sites with like neighbours, and to about 0.03 electron. In our tests an imbalance of under 0.2 electron followed the gradient poorly.", "At Ru, a coarser mesh of k-points may change the gradient by up to a quarter, or by 0.04 × 10²¹ V/m² where it is small."]}, "run_times": {"this_property": ["r²SCAN single point with electric field gradients, 2 runs (12 atoms): 13 s (480 k-points) and 20 s (1,024 k-points) on 16 vCPUs (AMD EPYC).", "r²SCAN single point (12 atoms, 480 k-points): 15 s on 16 vCPUs (AMD EPYC).", "Together these used 13 vCPU-minutes."]}}